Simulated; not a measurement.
{"material": "Au(111) on ZrO₂(−111) (baddeleyite structure)", "family": "metal films on oxides and halides", "design": {"metal": "Au(111)", "substrate": "ZrO2(-111)"}, "interface": "Au(111) on ZrO₂(−111) (baddeleyite structure)", "metal_structure": "fcc", "model": "A clean film on a clean face, at 0 K. It is strained to a common cell with at least six of its atoms to a layer, and never to a smaller one or a multiple of that, even where the two lattices match, so it usually meets the face at many different sites. The work of adhesion is the work to part them, or twice the metal's surface energy if that is less. The contact angle follows from it by the Young–Dupré equation.", "method": "r²SCAN+rVV10 with PAW at 450 eV, in the DFT code. The learned potential PET-MAD searched for the face's reconstruction and the film's placing, and DFT relaxed the lowest that it found, with the ceramic's lower half held and the film's outer layers rigid. There is no dipole correction. Each material's crystal and surface energy, and an insulator's band edges, were calculated once beforehand, and aren't among this design's timed runs.", "check_against_measurements": {"summary": "The work of adhesion was compared with published wetting, mostly read at second hand (Harding 1970, Ogino 1973, Li 1992, Gladkikh 2015, and others). Nearly all is of liquid drops, whose works were divided by 0.78, the median ratio of the liquids' measured tensions to the calculated surface energies. On 46 pairs, changes were 0.73 J/m² off, against 0.84 for predicting none, but changes of substrate alone were no better than predicting none, and Fe, Co and Ni on silica came out about 1 J/m² too low. So the least change is supported only for a change of metal. A single contact angle, fitted to all pairs, does better, at 0.60. Pairs that reacted in the laboratory were left out, though some are allowed here, such as Ti on MgO. The angle was not scored, and the height and the barrier are unchecked. Three pairs that were found later, on Y₂O₃ and BaTiO₃, were missed by 0.4 to 0.6 J/m², and leave those figures nearly as they are. Only 16 of the listed crystals were compared, so the rest are unchecked, as are films of Sb, Bi and compounds.", "properties": {"work of adhesion": {"bar": "missed, with an error in a change of 0.73 J/m² where at most 0.45 was allowed, and 73% of signs right where 80% were needed", "least_change_taken_as_resolved": "0.8 J/m²"}}, "failed": {"a work of adhesion's change between two substrates": "an error in a change of 0.68 J/m², against a bar of 0.45 and 0.60 for predicting no change"}}, "work_of_adhesion_J_per_m2": 0.76, "work_to_part_J_per_m2": 0.76, "work_to_part_before_sides_relax_J_per_m2": 0.87, "work_to_part_by_PET_MAD_J_per_m2": 0.28, "given_back_as_sides_relax_J_per_m2": {"film": 0.02, "ceramic": 0.09}, "contact_angle_degrees": 112, "metal_surface_energy_J_per_m2": 1.22, "ceramic_surface_energy_mean_of_both_faces_J_per_m2": 1.38, "first_layer_above_highest_ceramic_atom_angstrom": 2.08, "first_layer_to_nearest_ceramic_atom": {"Au–O": {"least_angstrom": 2.21, "mean_angstrom": 2.89, "film_atoms": 12, "film_atoms_near_the_least": 2, "near_means_within_angstrom": 0.35}, "Au–Zr": {"least_angstrom": 3.08, "mean_angstrom": 3.53, "film_atoms": 12, "film_atoms_near_the_least": 3, "near_means_within_angstrom": 0.35}}, "in_the_top_angstrom_of_a_cell_of_the_bare_face": "4 O and 1 Zr", "area_angstrom2": 88.7, "film_principal_strains": [0.0691, -0.0503], "angle_as_laid_between_film_shortest_in_plane_bond_and_face_shortest_repeat_degrees": 21.1, "k_mesh": [4, 2, 1], "electron_barrier_with_HSE06_edges_eV": 1.96, "ceramic_HSE06_gap_on_its_mesh_eV": 5.23, "barrier_range_over_the_middle_atoms_eV": 0.76, "barrier_definition": "The bulk's HSE06 conduction edge, lined up on the electrostatic potential at the slab's middle atoms, less the slab's r²SCAN+rVV10 Fermi level. The range is the span of those atoms' line-ups. That span is between single sites of a thin, relaxed slab, and isn't the mean's error. In 173 test designs the innermost atoms alone moved the mean by at most about 0.25 eV.", "bulk_HSE06_and_r2SCAN_edges_seconds_on_16_CPUs": 103, "crystals": ["ZrO₂ is indexed in P21/c, with a = 5.131 Å, b = 5.232 Å, c = 5.290 Å, β = 99.2°, as DFT relaxed it."], "structure_relaxed_by_PET_MAD": {"cell_angstrom": [[-3.5, 6.566, 0.0], [-10.009, -6.566, 0.0], [0.0, 0.0, 29.142]], "elements": ["O", "O", "O", "O", "O", "O", "Zr", "Zr", "O", "O", "Zr", "Zr", "Zr", "Zr", "O", "O", "Zr", "Zr", "O", "O", "O", "O", "O", "O", "O", "O", "O", "O", "O", "O", "Zr", "Zr", "O", "O", "Zr", "Zr", "Zr", "Zr", "O", "O", "Zr", "Zr", "O", "O", "O", "O", "O", "O", "O", "O", "O", "O", "O", "O", "Zr", "Zr", "O", "O", "Zr", "Zr", "Zr", "Zr", "O", "O", "Zr", "Zr", "O", "O", "O", "O", "O", "O", "Au", "Au", "Au", "Au", "Au", "Au", "Au", "Au", "Au", "Au", "Au", "Au", "Au", "Au", "Au", "Au", "Au", "Au", "Au", "Au", "Au", "Au", "Au", "Au", "Au", "Au", "Au", "Au", "Au", "Au", "Au", "Au", "Au", "Au", "Au", "Au", "Au", "Au", "Au", "Au", "Au", "Au", "Au", "Au", "Au", "Au", "Au", "Au"], "positions_angstrom": [[-5.027, 1.572, 5.5], [-8.282, -4.994, 5.5], [-2.052, 2.448, 5.938], [-8.807, 2.448, 5.938], [-3.531, 5.801, 6.017], [-6.785, -0.765, 6.017], [-10.053, -5.068, 6.373], [-6.798, 1.498, 6.373], [-9.896, -2.932, 6.358], [-6.641, 3.634, 6.358], [-11.909, -2.158, 6.643], [-5.154, -2.158, 6.643], [-8.573, -1.451, 6.913], [-5.319, 5.115, 6.913], [-10.539, -0.566, 6.698], [-3.784, -0.566, 6.698], [-3.656, 1.501, 6.938], [-10.41, 1.501, 6.938], [-3.859, 3.671, 7.44], [-7.114, -2.895, 7.44], [-1.655, 0.525, 7.634], [-8.41, 0.525, 7.634], [-5.624, 1.45, 7.989], [-8.879, -5.116, 7.989], [-11.662, -2.476, 8.623], [-4.908, -2.476, 8.623], [-8.859, -1.76, 9.0], [-5.605, 4.805, 9.0], [-3.384, 1.708, 9.226], [-10.139, 1.708, 9.226], [-3.63, 3.917, 9.546], [-6.884, -2.649, 9.546], [-3.412, 5.962, 9.634], [-6.666, -0.604, 9.634], [-1.88, 0.29, 9.808], [-8.634, 0.29, 9.808], [-5.365, 0.954, 9.969], [-8.62, -5.611, 9.969], [-10.581, -4.7, 10.134], [-7.327, 1.864, 10.135], [-10.384, -2.664, 10.247], [-7.129, 3.903, 10.246], [-10.594, -0.456, 10.575], [-3.836, -0.458, 10.562], [-5.139, 3.005, 10.8], [-8.392, -3.563, 10.799], [-2.329, 3.736, 11.166], [-5.585, -2.834, 11.166], [-8.376, -0.165, 11.817], [-1.627, -0.144, 11.829], [-5.585, 0.72, 12.153], [-12.351, 0.72, 12.162], [-10.133, -2.409, 12.368], [-6.881, 4.167, 12.365], [-10.377, -0.228, 12.787], [-3.624, -0.222, 12.777], [-3.472, 1.834, 13.06], [-10.221, 1.82, 13.061], [-5.428, 2.717, 12.893], [-8.677, -3.854, 12.892], [-2.101, 3.412, 13.157], [-5.348, -3.163, 13.157], [-4.115, 4.231, 13.364], [-7.361, -2.35, 13.367], [-7.168, -0.236, 13.42], [-0.432, -0.23, 13.447], [-10.524, -4.57, 13.717], [-7.275, 1.989, 13.677], [-11.942, -1.173, 13.802], [-5.196, -1.176, 13.813], [-8.999, -0.333, 14.303], [-2.29, -0.314, 14.311], [-16.983, 2.945, 16.456], [-16.579, 0.192, 16.49], [-16.325, -2.59, 16.52], [-19.367, 1.296, 16.442], [-19.111, -1.431, 16.538], [-18.899, -4.14, 16.498], [-21.95, -0.328, 16.533], [-21.664, -3.1, 16.462], [-21.336, -5.808, 16.499], [-24.524, -2.004, 16.57], [-14.085, 1.854, 16.511], [-13.733, -0.886, 16.568], [-16.183, 4.422, 18.944], [-15.828, 1.694, 18.864], [-15.504, -1.042, 18.9], [-18.668, 2.79, 18.91], [-18.293, 0.063, 18.87], [-18.009, -2.687, 18.913], [-21.143, 1.153, 18.848], [-20.848, -1.568, 18.874], [-20.509, -4.307, 18.92], [-23.665, -0.472, 18.899], [-23.338, -3.212, 18.908], [-12.998, 0.612, 18.93], [-11.877, -0.637, 21.274], [-15.045, 3.193, 21.274], [-14.712, 0.457, 21.274], [-14.38, -2.279, 21.274], [-17.547, 1.551, 21.274], [-17.214, -1.184, 21.274], [-16.882, -3.92, 21.274], [-20.049, -0.09, 21.274], [-19.717, -2.826, 21.274], [-19.384, -5.562, 21.274], [-22.552, -1.732, 21.274], [-22.219, -4.467, 21.274], [-16.824, 3.01, 23.642], [-16.491, 0.274, 23.642], [-16.159, -2.461, 23.642], [-19.326, 1.369, 23.642], [-18.994, -1.367, 23.642], [-18.661, -4.103, 23.642], [-21.828, -0.273, 23.642], [-21.496, -3.008, 23.642], [-21.163, -5.744, 23.642], [-24.331, -1.914, 23.642], [-13.989, 1.916, 23.642], [-13.656, -0.82, 23.642]]}, "structure_relaxed_by_DFT": {"cell_angstrom": [[-3.5, 6.566, 0.0], [-10.009, -6.566, 0.0], [0.0, 0.0, 29.142]], "elements": ["O", "O", "O", "O", "O", "O", "Zr", "Zr", "O", "O", "Zr", "Zr", "Zr", "Zr", "O", "O", "Zr", "Zr", "O", "O", "O", "O", "O", "O", "O", "O", "O", "O", "O", "O", "Zr", "Zr", "O", "O", "Zr", "Zr", "Zr", "Zr", "O", "O", "Zr", "Zr", "O", "O", "O", "O", "O", "O", "O", "O", "O", "O", "O", "O", "Zr", "Zr", "O", "O", "Zr", "Zr", "Zr", "Zr", "O", "O", "Zr", "Zr", "O", "O", "O", "O", "O", "O", "Au", "Au", "Au", "Au", "Au", "Au", "Au", "Au", "Au", "Au", "Au", "Au", "Au", "Au", "Au", "Au", "Au", "Au", "Au", "Au", "Au", "Au", "Au", "Au", "Au", "Au", "Au", "Au", "Au", "Au", "Au", "Au", "Au", "Au", "Au", "Au", "Au", "Au", "Au", "Au", "Au", "Au", "Au", "Au", "Au", "Au", "Au", "Au"], "positions_angstrom": [[-5.027, 1.572, 5.5], [-8.282, -4.994, 5.5], [-2.052, 2.448, 5.938], [-8.807, 2.448, 5.938], [-3.531, 5.801, 6.017], [-6.785, -0.765, 6.017], [-10.053, -5.068, 6.373], [-6.798, 1.498, 6.373], [-9.896, -2.932, 6.358], [-6.641, 3.634, 6.358], [-11.909, -2.158, 6.643], [-5.154, -2.158, 6.643], [-8.573, -1.451, 6.913], [-5.319, 5.115, 6.913], [-10.539, -0.566, 6.698], [-3.784, -0.566, 6.698], [-3.656, 1.501, 6.938], [-10.41, 1.501, 6.938], [-3.859, 3.671, 7.44], [-7.114, -2.895, 7.44], [-1.655, 0.525, 7.634], [-8.41, 0.525, 7.634], [-5.624, 1.45, 7.989], [-8.879, -5.116, 7.989], [-11.662, -2.476, 8.623], [-4.908, -2.476, 8.623], [-8.859, -1.76, 9.0], [-5.605, 4.805, 9.0], [-3.384, 1.708, 9.226], [-10.139, 1.708, 9.226], [-3.63, 3.917, 9.546], [-6.884, -2.649, 9.546], [-3.412, 5.962, 9.634], [-6.666, -0.604, 9.634], [-1.88, 0.29, 9.808], [-8.634, 0.29, 9.808], [-5.365, 0.954, 9.969], [-8.62, -5.611, 9.969], [-10.586, -4.7, 10.123], [-7.334, 1.864, 10.126], [-10.387, -2.667, 10.25], [-7.136, 3.901, 10.249], [-10.603, -0.462, 10.56], [-3.844, -0.463, 10.547], [-5.146, 3.006, 10.794], [-8.398, -3.562, 10.796], [-2.333, 3.731, 11.155], [-5.589, -2.83, 11.156], [-8.378, -0.193, 11.792], [-1.631, -0.164, 11.806], [-5.592, 0.716, 12.138], [-12.362, 0.718, 12.155], [-10.141, -2.428, 12.363], [-6.888, 4.155, 12.362], [-10.373, -0.237, 12.771], [-3.626, -0.23, 12.761], [-3.475, 1.831, 13.012], [-10.222, 1.815, 12.999], [-5.43, 2.714, 12.9], [-8.68, -3.855, 12.908], [-2.105, 3.402, 13.157], [-5.354, -3.176, 13.16], [-4.12, 4.229, 13.345], [-7.368, -2.357, 13.366], [-7.157, -0.233, 13.397], [-0.421, -0.24, 13.426], [-10.547, -4.586, 13.703], [-7.295, 1.969, 13.638], [-11.939, -1.181, 13.786], [-5.202, -1.179, 13.794], [-9.007, -0.328, 14.264], [-2.308, -0.315, 14.276], [-17.031, 3.021, 16.294], [-16.585, 0.257, 16.363], [-16.372, -2.547, 16.399], [-19.379, 1.36, 16.256], [-19.142, -1.354, 16.353], [-18.94, -4.065, 16.342], [-21.993, -0.248, 16.415], [-21.702, -3.016, 16.289], [-21.372, -5.719, 16.369], [-24.578, -1.942, 16.421], [-14.108, 1.934, 16.328], [-13.738, -0.8, 16.447], [-16.196, 4.433, 18.752], [-15.816, 1.715, 18.667], [-15.516, -1.031, 18.703], [-18.67, 2.801, 18.716], [-18.302, 0.081, 18.672], [-18.019, -2.661, 18.714], [-21.145, 1.186, 18.663], [-20.845, -1.544, 18.675], [-20.506, -4.283, 18.725], [-23.684, -0.446, 18.696], [-23.327, -3.183, 18.701], [-13.008, 0.639, 18.746], [-11.835, -0.668, 21.026], [-15.002, 3.162, 21.026], [-14.67, 0.426, 21.026], [-14.337, -2.31, 21.026], [-17.505, 1.52, 21.026], [-17.172, -1.215, 21.026], [-16.84, -3.951, 21.026], [-20.007, -0.121, 21.026], [-19.674, -2.857, 21.026], [-19.342, -5.592, 21.026], [-22.509, -1.762, 21.026], [-22.177, -4.498, 21.026], [-16.781, 2.979, 23.393], [-16.449, 0.244, 23.393], [-16.116, -2.492, 23.393], [-19.284, 1.338, 23.393], [-18.951, -1.398, 23.393], [-18.619, -4.133, 23.393], [-21.786, -0.303, 23.393], [-21.453, -3.039, 23.393], [-21.121, -5.775, 23.393], [-24.288, -1.945, 23.393], [-13.946, 1.885, 23.393], [-13.614, -0.85, 23.393]]}, "run_times": ["search of a film's placings with PET-MAD (120 atoms): 81 s on 16 vCPUs (AMD EPYC).", "r²SCAN+rVV10 relaxation of a slab, 5 runs (48 to 120 atoms): 74 to 395 s each on 16 vCPUs (AMD EPYC).", "r²SCAN+rVV10 levels of a slab (120 atoms): 136 s on 16 vCPUs (AMD EPYC)."]}